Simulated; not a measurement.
{"formula": "Cs2BeCrS4", "space_group": "Fddd", "property": "refractive index and optical absorption", "method": {"name": "r²SCAN+rVV10 by independent particles, moved to HSE06's gap, without excitons, local fields, phonons or spin–orbit coupling", "program": "dft", "known_error": "We have no test on magnets, and in our tests on 54 other crystals with direct gaps over 1.2 eV, it missed the refractive index measured below the gap by 3% on average."}, "notes": ["In a magnet one shift for all transitions is crude, and those within an ion's own shell, which colour many such crystals, are missing.", "HSE06 can open a false gap in a magnetic chalcogenide, pnictide or intermetallic compound of V, Cr, Fe, Co or Ni that is really a metal, or make a real gap far too wide: in one of our tests three times the measured one.", "The onsets share the error of HSE06's gap. In our tests on 44 magnetic insulators of 3d metals, HSE06 missed the measured gap, mostly an edge of absorption, by 0.7 eV on average, and was usually too wide.", "The remaining notes are on the crystal's structure and ground state.", "Without a U, the gap in r²SCAN+rVV10 of a compound with moments on an open d shell can be several times too narrow.", "r²SCAN+rVV10 can choose the wrong magnetic order, or give one to a crystal that really has none."], "caution": "Some of these results are doubtful; see the notes after them.", "structure": {"origin_choice": 2, "cell": {"a": 5.477, "b": 13.528, "c": 24.367}, "sites": [["Cs", "16g", 0.125, 0.125, 0.4486], ["Be", "8a", 0.125, 0.125, 0.125], ["Cr", "8b", 0.125, 0.125, 0.625], ["S", "32h", 0.1194, 0.2888, 0.3264]], "relaxed_in": "r²SCAN+rVV10", "starting_structure": "a calculated one from the Alexandria database"}, "values": {"refractive_index_at_long_wavelengths": 2.08, "electronic_permittivity": 4.33, "refractive_index_at_589_nm": 2.24, "refractive_index_at_589_nm_by_polarisation": {"along a": 2.4, "along b": 2.14, "along c": 2.15}, "birefringence_at_long_wavelengths": 0.195, "birefringence_at_589_nm": 0.262, "abbe_number": null, "onset_of_direct_absorption_at_1_per_μm_eV": 2.5, "onset_above_band_gap_eV": 0.28, "onset_of_direct_absorption_at_10_per_μm_eV": 2.66, "direct_absorption_at_589_nm_per_μm": 0, "efficiency_of_an_ideal_solar_cell_0.5_μm_thick_by_direct_absorption_percent": 12.4}, "ground_state": {"method": "r²SCAN+rVV10", "program": "dft", "energy_above_hull_meV_per_atom": 17, "magnetic_order": "antiferromagnetic"}, "notes_on_the_results": {"notes": ["Every transition is moved up by 1.08 eV, which makes the least direct gap 2.23 eV, as in HSE06. That is also its band gap.", "The transition across r²SCAN+rVV10's least direct gap is forbidden or nearly so: its Kane energy 2|p|²/m is under 0.01 eV. The first transition at that point whose mean Kane energy is 1 eV or more lies 2.74 eV higher.", "Some polarisation reaches 1 per μm at 2.27 eV, but from 2.31 to 2.48 eV none does, and only at 2.63 eV do they all. By axis, it is first reached at 2.63 eV along a, 2.54 eV along b and 2.27 eV along c. In between, the strongest absorption falls back to 0.44 per μm, at 2.45 eV.", "Up to 9 eV, the mean ε₂, smoothed by 0.1 eV, has 5 peaks, of which the lowest in energy and the most prominent are 2.0 at 2.7 eV, 3.4 at 4.7 eV, 4.5 at 5.5 eV and 3.9 at 8.4 eV.", "The mean index rises by 0.3251 from 656 to 486 nm, for an Abbe number of 3.8, which doesn't count, since the crystal absorbs at or near those wavelengths.", "Sunlight (AM1.5G) offers 10.2 mA/cm² above the band gap of 2.23 eV, of which a film 500 nm thick on a mirror, with no reflection at its front, absorbs 7.0. With only the radiative loss of a perfect absorber with that gap, a film's efficiency would be 12.4%.", "The order of its spins splits polarisations that the given structure makes alike, so the spread of the onsets is unsure, and the birefringence may owe something to that order.", "A weaker band lies below the main absorption, and the onset at 1 per μm may be either's."]}, "run_times": {"this_property": ["HSE06 single point with band energies (32 atoms, 6 k-points, bands at 7 k-points, spin-polarised): 77 s on 32 vCPUs (Intel Xeon).", "r²SCAN+rVV10 single point with independent-particle optics (32 atoms, 60 k-points, 296 bands, k·p interpolation between the k-points, spin-polarised): 7.4 min on 16 vCPUs (Intel Xeon).", "r²SCAN+rVV10 single point with independent-particle optics (32 atoms, 60 k-points, 1 k-point for the optics, 69 empty bands, spin-polarised): 60 s on 16 vCPUs (AMD EPYC).", "Together these used 2.9 vCPU-hours."]}}